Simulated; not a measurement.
{"formula": "CaZn2Al2", "space_group": "P4/nmm", "property": "plasma frequency and Fermi velocity", "method": {"name": "r²SCAN", "program": "The DFT code and BoltzTraP2 26.3.1", "known_error": "In our tests on 28 metals, its plasma frequencies missed the measured ones by 13% in the median and were mostly too high, most of all in the magnets Fe and FeSn, at 1.7 and 2.6 times the measured."}, "notes": ["BoltzTraP2 interpolated the bands from 1734 irreducible k-points. The sums over the Fermi surface are at 300 K, without spin–orbit coupling. The plasma frequency is Drude's, unscreened. All electrons are taken to have one mean free path λ, which isn't calculated. Correlations that make electrons heavier are left out."], "caution": "The crystal's structure or ground state is in some doubt; see the notes after the results.", "structure": {"origin_choice": 2, "cell": {"a": 4.169, "c": 11.054}, "sites": [["Ca", "2c", 0.25, 0.25, 0.2489], ["Zn", "2a", 0.75, 0.25, 0], ["Zn", "2c", 0.25, 0.25, 0.6396], ["Al", "2b", 0.75, 0.25, 0.5], ["Al", "2c", 0.25, 0.25, 0.8653]], "relaxed_in": "r²SCAN", "starting_structure": "a calculated one from the Alexandria database"}, "values": {"plasma_frequency_eV": 6.08, "rms_fermi_velocity_1e5_m_per_s": 8.96, "resistivity_times_mean_free_path_1e-16_ohm_m2": 12.3, "lowest_plasma_frequency_eV": 5.89, "highest_plasma_frequency_eV": 6.18, "resistivity_times_mean_free_path_along_best_axis_1e-16_ohm_m2": 11.7, "resistivity_times_mean_free_path_along_worst_axis_1e-16_ohm_m2": 13.5}, "ground_state": {"method": "r²SCAN", "program": "dft", "energy_above_hull_meV_per_atom": 42, "magnetic_order": "none"}, "notes_on_the_results": {"notes": ["The plasma frequency is 6.18 eV in the ab plane and 5.89 along c, with a root mean square of 6.08. On their own k-mesh, these sums have 0.34 states per eV and atom at the Fermi level.", "The resistivity times λ is 11.7 × 10⁻¹⁶ Ω m² in the ab plane and 13.5 along c, with a harmonic mean of 12.3.", "The remaining notes are on the crystal's structure and ground state.", "The crystal lies 42 meV per atom above another structure of this formula, one from the Materials Project in space group I4/mmm."]}, "run_times": {"this_property": ["r²SCAN single point with band energies (10 atoms, 256 k-points, bands at 50 k-points): 14 s on 4 vCPUs (AMD EPYC).", "r²SCAN single point with band energies, 8 runs (10 atoms, 256 k-points): from 8 s (bands at 115 k-points) to 22 s (bands at 1,734 k-points) on 16 vCPUs (AMD EPYC), summing to 1.7 min.", "BoltzTraP2, band interpolation and Boltzmann transport, 5 runs (10 atoms, 6 bands): from 9 s (50 irreducible k-points) to 31 s (1,734 irreducible k-points) on 4 vCPUs (Intel Xeon), summing to 77 s.", "Together these used 33 vCPU-minutes."]}}